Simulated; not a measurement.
{"property": "core-level binding energies and their shifts (XPS)", "surface": "bare monoclinic HfO₂(-111)", "species": "EtCOOH (propionic acid), after a reaction on the surface. It is split into C3H5O2 (bonded to the surface's Hf) and H (bonded to the surface's O). Within the adsorbate 1 O–H bond opened.", "structure_from": "r²SCAN+rVV10 in our DFT code relaxed it, after a search with a learned potential. That search was for the whole adsorbate and met this product on the way, so other products may lie lower, and the barrier to it wasn't calculated. In that functional it lies at -3.02 eV from the clean slab and the free adsorbate.", "series": ["Core levels of the products of the adsorption of the carboxylic acids, RCOOH, on bare monoclinic HfO₂(-111), changing the group R", "Core levels of the products of the adsorption of ethyl compounds, EtX, on bare monoclinic HfO₂(-111), changing the head group X", "Core levels of the products of the adsorption of EtCOOH on bare oxides, changing the oxide", "Core levels of the products of the adsorption of EtCOOH on monoclinic HfO₂(-111), changing how the surface is ended"], "slab": "The slab was cut from the bulk crystal, with 3 trilayers, of which the lowest is held. Its back is bare and relaxed. Here its cell has 74 O, 36 Hf, 3 C and 6 H in all, on 1.31 nm², which makes 0.76 of the added species per nm².", "definition": "A binding energy is the energy that takes one electron out of that atom's core shell, with the other electrons relaxed and the nuclei held, as in the main line of an X-ray photoelectron spectrum (XPS). It counts from the clean face's vacuum level, with the substrate's own lines held where they are on the clean face, as spectra are aligned in practice. A measured spectrum counts from the sample's Fermi level, and so lies several eV lower, so it's the distances between the lines here, the substrate's included, that compare with one. A shift is this line less the other, so that a positive one is a higher binding energy. Its initial-state part is the change in the depth of the shell's Kohn–Sham level without a hole, and its final-state part is the rest, which is negative where the hole is better screened. Satellites, multiplets and vibrations are left out.", "method": "Plane-wave PAW DFT in VASP 6.6.1, in r²SCAN, HSE06 and PBEsol, all on that one structure, with a cutoff of 450 eV, real-space projectors, Gaussian smearing of 0.05 eV, the Γ point, and the Coulomb kernel cut off across the vacuum. The PAW files are O, Hf_sv_GW, C and H. Each energy is the difference of two self-consistent total energies, with and without the hole (ΔSCF). The hole is spherical and has no spin, and the rest of the core is frozen. The runs have no spin. The electron leaves the slab. Our own classical correction turns the thin slab, with a hole in every cell, into a thick solid with one hole. It treats the hole as a charge in a layered dielectric (after Komsa and Pasquarello, Phys. Rev. Lett. 110, 095505, 2013), whose permittivity is the slab's own answer to a field in r²SCAN. With a hole the bands' fillings are held, with few or no empty bands, so VASP's warnings of too few bands and of their order are expected. The energy is minimised until a step gains under 3 meV, or for at most 16 steps (twice, if those still gain over 30), in PBEsol from the ground state's orbitals, and then in each other functional from the last one's. That aims at the state which grows out of the ground state, though where the hole pulls an empty level down, electrons can drift into it. Charges are Bader's, from critic2, and count the hole's own. They're only a rough guide to a shift, since a hole makes its atom's basin swell, and the border between two atoms of one element moves easily. So a species' gain of Bader electrons overstates what the hole draws from the slab, most of all where its atom is bonded to the surface. A bond here is a distance within about 0.4 Å of the sum of two covalent radii.", "scale": "The calculation gives only differences, so each functional is made to match one measured line of each element, which no shift depends on: O 1s at 539.9 eV in H2O gas (as given by Ozaki et al., 2016); C 1s at 290.84 eV in CH4 gas (as given by Wang and Chong, 2025); Hf 4f7/2 at 14.2 eV from the Fermi level in hafnium (as given by the X-Ray Data Booklet), with HSE06 made to match r²SCAN on HfCl4 gas instead. ", "known_errors": "Our lab check was on OH, water and small molecules on oxides, half of them on TiO₂. r²SCAN missed 14 measured shifts between two lines of one element in one sample by 0.30 eV on average, or 11% of their mean size (HSE06 by 0.31 eV and PBEsol by 0.29 eV), and by 1.1 at most, and had the right sign in 14 of the 14 of 0.2 eV or more. It missed 4 distances between lines of unlike elements by 0.34 eV on average, or 0.16% (HSE06 by 0.26 eV and PBEsol by 0.53 eV), and by 0.5 at most. That met our own marks. It had no case like this one, with such a species on this sort of substrate, so these values' errors may be larger. A transition metal's own line in a compound is less sure: r²SCAN missed 6 measured shifts of Ti, Cr, Fe and Co between gases by 0.45 eV on average, or 18% (HSE06 by 0.30 eV). The scale of Hf is set in a metallic crystal, and carries over to other materials less well. On such scales r²SCAN's binding energies of gases were off from measurements by -0.1 to +0.1 eV for Sn, -1.2 to -0.3 eV for Ti, -1.1 to -0.3 eV for Cr, +0.3 to +0.4 eV for Fe and +0.2 to +0.9 eV for Co (at most 0.3%), and no other element was tested. A distance between such a line and another element's has that error too, and shifts between like compounds should be surer. On the molecules by which we chose the PAW files, r²SCAN's shifts differed on average from those of all-electron PySCF, whose whole core relaxes, by 0.03 eV for O (2%; 8 molecules; 0.05 eV in the final-state part alone), 0.05 eV for C (1%; 10 molecules; 0.03 eV in the final-state part alone) and 0.04 eV for Hf (2%; 3 molecules; 0.25 eV in the final-state part alone). In tests on a few insulators and semiconductors, a line moved by 0.03 eV on average and 0.16 at most with the holes twice as far apart, at the same coverage (21 holes, in PBEsol); by 0.03 eV on average and 0.10 at most with a thicker slab (9 holes, in PBEsol); by 0.01 eV on average and 0.08 at most with a finer k-mesh (15 holes, in PBEsol); by 0.03 eV on average and 0.13 at most with a cutoff of 600 eV and exact projectors (9 holes, in r²SCAN). Between our thin slabs of one compound, the distance of the substrate's own lines from each other varies by up to about 0.4 eV (0.7 in SrTiO₃). No shift of a surface species from a free molecule was checked against measurements, and such a one also has the error of the face's vacuum level. The lines are for this coverage, and include the field of the species in the other cells. In three PBEsol tests outside metals, a quarter of the coverage moved a line by 0.14 to 0.37 eV, or 14 to 27% of the species' change to the vacuum level. A line also depends on its structure: bonds 0.02 Å shorter moved one molecule's Hf 4f by 0.22 eV.", "substrate": {"about": "Its own lines are of a hole on one atom near the clean slab's middle, which is only 4 Å under its outermost atoms, moved by their initial-state shifts to the mean of that element's atoms there.", "binding_energy_eV": {"Hf 4f7/2": {"r²SCAN": 21.57, "HSE06": 21.54, "PBEsol": 21.24}, "O 1s": {"r²SCAN": 535.48, "HSE06": 535.48, "PBEsol": 535.65}}, "standard_deviation_of_those_atoms'_levels_in_r²SCAN_eV": {"Hf": 0.1, "O": 0.33}, "electronic_permittivity_in_the_slab's_middle_in_r²SCAN": 4.5, "change_of_the_vacuum_level_from_the_clean_face's_in_r²SCAN_eV": -0.54}, "lines": [{"line": "O 1s", "atom": "O1", "which_is": "O in C3H5O2, bonded to C, and to Hf of the surface", "atoms_like_it_with_itself": 2, "bond_lengths_ang": {"C": [1.26], "surface Hf": [2.16]}, "height_over_the_clean_face's_outermost_heavy_atom_ang": 0.9, "binding_energy_eV": {"r²SCAN": 537.17, "HSE06": 537.15, "PBEsol": 537.22}, "shifts": [{"from": "the substrate's own line", "eV": {"r²SCAN": 1.68, "HSE06": 1.66, "PBEsol": 1.56}, "initial-state_part_in_r²SCAN_eV": 0.6, "final-state_part_in_r²SCAN_eV": 1.08}, {"from": "free EtCOOH's O bonded to C", "eV": {"r²SCAN": -0.89, "HSE06": -0.91, "PBEsol": -0.91}, "initial-state_part_in_r²SCAN_eV": 0.89, "final-state_part_in_r²SCAN_eV": -1.78}], "in_r²SCAN": {"bader_charge_without_and_with_the_hole_e": [-1.25, -0.73], "species'_gain_of_bader_electrons_with_the_hole": 0.21, "range_of_the_like_atoms'_initial-state_shifts_from_this_one_eV": [0.0, 0.2], "correction_for_the_hole's_images_already_included_eV": 2.52}}, {"line": "C 1s", "atom": "C2", "which_is": "C in C3H5O2, bonded to 2 O and C", "atoms_like_it_with_itself": 1, "bond_lengths_ang": {"O": [1.26, 1.28], "C": [1.5]}, "height_over_the_clean_face's_outermost_heavy_atom_ang": 1.3, "doubt": "Its energy was slow to settle, probably as electrons drifted into a level that the hole pulls down. So every functional's value may include some or all of that transfer, and a measured line may be split, or lie higher. ", "binding_energy_eV": {"r²SCAN": 293.83, "HSE06": 294.14, "PBEsol": 293.67}, "shifts": [{"from": "free EtCOOH's C bonded to 2 O and C", "eV": {"r²SCAN": -1.13, "HSE06": -1.05, "PBEsol": -1.21}, "initial-state_part_in_r²SCAN_eV": 0.78, "final-state_part_in_r²SCAN_eV": -1.91}], "in_r²SCAN": {"bader_charge_without_and_with_the_hole_e": [1.63, 0.48], "species'_gain_of_bader_electrons_with_the_hole": 0.29, "correction_for_the_hole's_images_already_included_eV": 2.53}}, {"line": "C 1s", "atom": "C3", "which_is": "C in C3H5O2, bonded to 2 H and 2 C", "atoms_like_it_with_itself": 1, "bond_lengths_ang": {"H": [1.09, 1.1], "C": [1.5, 1.52]}, "height_over_the_clean_face's_outermost_heavy_atom_ang": 2.6, "binding_energy_eV": {"r²SCAN": 290.49, "HSE06": 290.54, "PBEsol": 290.49}, "shifts": [{"from": "free EtCOOH's C bonded to 2 H and 2 C", "eV": {"r²SCAN": -0.94, "HSE06": -0.93, "PBEsol": -0.97}, "initial-state_part_in_r²SCAN_eV": 0.21, "final-state_part_in_r²SCAN_eV": -1.15}], "in_r²SCAN": {"bader_charge_without_and_with_the_hole_e": [0.02, -1.08], "species'_gain_of_bader_electrons_with_the_hole": 0.14, "correction_for_the_hole's_images_already_included_eV": 2.81}}, {"line": "C 1s", "atom": "C4", "which_is": "C in C3H5O2, bonded to 3 H and C", "atoms_like_it_with_itself": 1, "bond_lengths_ang": {"H": [1.09, 1.09, 1.09], "C": [1.52]}, "height_over_the_clean_face's_outermost_heavy_atom_ang": 2.8, "binding_energy_eV": {"r²SCAN": 290.18, "HSE06": 290.21, "PBEsol": 290.15}, "shifts": [{"from": "free EtCOOH's C bonded to 3 H and C", "eV": {"r²SCAN": -0.76, "HSE06": -0.75, "PBEsol": -0.79}, "initial-state_part_in_r²SCAN_eV": 0.3, "final-state_part_in_r²SCAN_eV": -1.06}], "in_r²SCAN": {"bader_charge_without_and_with_the_hole_e": [0.0, -1.1], "species'_gain_of_bader_electrons_with_the_hole": 0.11, "correction_for_the_hole's_images_already_included_eV": 2.87}}, {"line": "Hf 4f7/2", "atom": "Hf5", "which_is": "surface Hf bonded to 6 O, and to O of the species", "atoms_like_it_with_itself": 2, "bond_lengths_ang": {"O": [2.05, 2.12, 2.15, 2.17, 2.17, 2.2], "species O": [2.16]}, "height_over_the_clean_face's_outermost_heavy_atom_ang": -1.4, "binding_energy_eV": {"r²SCAN": 21.56, "HSE06": 21.54, "PBEsol": 21.22}, "shifts": [{"from": "the substrate's own line", "eV": {"r²SCAN": -0.01, "HSE06": 0.01, "PBEsol": -0.02}, "initial-state_part_in_r²SCAN_eV": -0.1, "final-state_part_in_r²SCAN_eV": 0.09}], "in_r²SCAN": {"bader_charge_without_and_with_the_hole_e": [2.65, 2.79], "range_of_the_like_atoms'_initial-state_shifts_from_this_one_eV": [0.0, 0.19], "correction_for_the_hole's_images_already_included_eV": 2.24}}, {"line": "O 1s", "atom": "O6", "which_is": "surface O bonded to H and 2 Hf", "atoms_like_it_with_itself": 1, "bond_lengths_ang": {"H": [0.96], "Hf": [2.16, 2.2]}, "height_over_the_clean_face's_outermost_heavy_atom_ang": 0.1, "binding_energy_eV": {"r²SCAN": 537.24, "HSE06": 537.24, "PBEsol": 537.25}, "shifts": [{"from": "the substrate's own line", "eV": {"r²SCAN": 1.75, "HSE06": 1.76, "PBEsol": 1.6}, "initial-state_part_in_r²SCAN_eV": 0.53, "final-state_part_in_r²SCAN_eV": 1.22}], "in_r²SCAN": {"bader_charge_without_and_with_the_hole_e": [-1.32, -0.79], "correction_for_the_hole's_images_already_included_eV": 2.34}}], "agreement_of_the_functionals": {"shifts_whose_sign_they_agree_on": 6, "shifts_whose_sign_they_disagree_on": 0, "other_shifts_within_0.1_eV_of_zero_in_one_or_more": 1, "their_mean_span": "0.08 eV, or 8% of the shifts' mean size"}, "clean_face's_top_atoms'_binding_energies_in_r²SCAN_eV": ["O bonded to 2 Hf, 0.0 Å deep: 534.35", "Hf bonded to 6 O, 1.4 Å deep: 21.67", "O bonded to 3 Hf, 0.5 Å deep: 535.17", "Hf bonded to 7 O, 1.4 Å deep: 21.33", "O bonded to 4 Hf, 2.2 Å deep: 535.37", "O bonded to 3 Hf, 1.0 Å deep: 535.04", "O bonded to 3 Hf, 2.5 Å deep: 535.28"], "structure": {"about": "In Å, with z along the outward normal. The atoms with lines are numbered, and the rest of the species and the slab's nearest atoms follow.", "cell_ang": [[11.87, 0.0, 0.0], [-4.945, 11.033, 0.0], [0.0, 0.0, 23.0]], "atoms": ["O1 0.00 0.00 0.00", "C2 1.20 0.00 0.39", "C3 1.52 0.68 1.69", "C4 3.00 0.91 1.93", "Hf5 2.30 -1.29 -2.27", "O6 0.66 -4.40 -0.82", "O 2.16 -0.55 -0.25", "H 3.15 1.41 2.89", "H 3.55 -0.03 1.94", "H 3.42 1.54 1.15", "H 1.07 0.07 2.48", "H 0.96 1.62 1.68", "H 1.15 -3.88 -0.18", "O 0.36 -1.92 -2.00", "O 3.55 0.24 -3.05", "O 2.70 -3.32 -2.84", "Hf -0.82 -0.09 -1.99", "Hf -0.98 -3.49 -1.90", "O 1.10 0.51 -2.48", "O 4.29 -1.78 -1.56", "O 1.93 -1.42 -4.44", "Hf 1.81 -5.28 -2.48", "O 0.03 -4.38 -3.37", "O 4.24 2.05 -1.38", "O 0.54 -6.85 -2.01", "O 1.28 2.85 -0.94", "O -1.45 2.05 -1.49", "O -2.09 -5.37 -1.45", "O -2.06 -1.71 -1.38", "O 3.56 -5.31 -1.36", "Hf 3.06 -3.22 -4.94", "Hf 3.22 0.19 -5.18", "Hf 2.38 2.11 -2.41", "Hf 5.38 0.15 -1.82", "Hf 4.78 -3.76 -2.08", "O 4.36 -1.66 -5.10"]}, "run_times": ["the ground state of a slab in VASP, in PBEsol and then r²SCAN and then HSE06, with its answer to a field (119 atoms): 2,502 s on 16 vCPUs (Intel Xeon).", "a core hole of a slab in VASP, in PBEsol and then r²SCAN and then HSE06, 6 runs (119 atoms): 1,574 to 3,173 s each on 16 vCPUs (AMD EPYC, Intel Xeon)."]}